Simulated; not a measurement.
{"title": "Selective deposition: binding and first reactions of MoOCl₄ [tetrachlorooxomolybdenum] on AlN(0001), with NH₂ on three in four of the top Al atoms and NH₃ on the rest", "notation": "A star marks what is bound to the surface.", "series": [{"series": "Selective deposition: MoOCl₄ [tetrachlorooxomolybdenum] on each surface", "what_changes": "the surface"}, {"series": "Selective deposition: each precursor on AlN(0001), with NH₂ on three in four of the top Al atoms and NH₃ on the rest", "what_changes": "the precursor"}], "method": {"slab": "The slab was cut from the bulk crystal, with 4 bilayers, and H on three in four of the back's N atoms, which fills its bands. The lowest 2 bilayers and those H are held. The best arrangements from annealing with the learned potential PET-MAD-S were at most 0.01 eV lower in DFT. For this record DFT relaxed all but the 57 held atoms of the slab's 144 (Al₄₈N₆₀H₃₆), in a periodic cell of 10.75 by 10.75 Å at 120° (1.00 nm²) that is 30 Å high.", "dft": "Plane-wave PAW DFT, with a cutoff of 540 eV (around which the plane waves fade out), the Γ point alone, Gaussian smearing of 0.01 eV and a dipole correction. Each gas is one molecule in a box, at the same cutoff. Structures were converged on r²SCAN+rVV10's own forces, to 0.03 eV/Å unless a doubt says otherwise, by our optimiser, in which a learned potential only chooses the next point. Each energy is then a single point with a search for lower electronic states, magnetic ones included. The values in HSE06-D3(BJ), optB88-vdW and rev-vdW-DF2 are such single points on r²SCAN+rVV10's structures, and not those methods' own minima or saddles. ωB97M-V was run only where r²SCAN+rVV10 gives the slab a gap of over 1.2 eV in all the states concerned.", "search_for_poses": "Poses of the whole molecule were proposed by the learned potential PET-MAD-S 1.6.0 and another learned potential, from 208 starts and by brief heating. DFT relaxed 6 of the lowest. The bound state is the lowest that stayed whole, of those and of the reactions' own starts, and a lower one may exist.", "search_for_reactions": "The sorts of reaction were chosen by rule, from the molecule's groups and the face's sites. Each was searched with the potential PET-MAD (PET-MAD-S 1.6, learned from r²SCAN without spin), with D3(BJ) added, from many docked starts at a few sites of each kind and from the lowest poses, by climbing from half-made bonds and by driving them. A second search with a learned potential proposed further paths. DFT followed the likeliest paths of the likeliest sorts, going by their tops and by how firmly their products are held. A product is its own path's, and a lower one may lie at another site. A saddle has a negative curvature in DFT, and was followed down on both sides. No barrier was searched for between the gas, the bound state and a path's own start, unless its outcome or doubts say so. A lower path, or another reaction altogether, may exist.", "warnings": "The optimiser's points go through the program's interface for dynamics, which can warn of a trajectory's energy whenever the search jumps to an unrelated structure. A real change of electronic state at a given structure shows against its single point, and is then listed as a doubt.", "states": "All of these are r²SCAN+rVV10's, unless a key names another method. An atom's number is its place in the cell, and a bonded neighbour is any atom within about 1.3 times the sum of the covalent radii, which at a saddle can be a mere contact. Energies count from the surface before the step, with any arriving gas far away. An imaginary wavenumber is from DFT's curvature along a direction that the optimiser's model gave, so its size is a lower limit. Atoms' moments are Hirshfeld's. A slab's gap and edges are those of the whole thin slab at its k-points, surface states and underside included, so they aren't the material's own. Where a molecule has no bound empty level, its LUMO is a state of its box. The dipole is the whole cell's, and is positive where its positive end is on top. Lists of vibrations hold the other atoms still, and so can give a smaller imaginary one. Positions are those of the molecule and the atoms that hold it, with the vacuum along +z."}, "known_errors": ["This method's transition states missed our check against measurements: r²SCAN+rVV10 put 18 of 19, mostly of small molecules on silicon and metals, lower against the gas than experiments do, and was off by 0.38 eV on average (76% of their mean size, or 3.7 decades in a rate at 250 °C), and rev-vdW-DF2 by 0.30 eV (59%). A second check judged r²SCAN+rVV10's mean errors by pass marks that we fixed beforehand. Its measurements are mostly of small molecules, and its desorptions mostly of weakly bound ones, near 200 K. The 55 free-energy barriers to desorption from metals were 22% off, mostly too high, which passes, but is no better than guessing one value for all (rev-vdW-DF2 was 30% off, mostly too low, and misses). Without Au and Ag r²SCAN+rVV10's error is 32%, which would miss. The 31 on bare oxides and graphite were 18% off, which passes (rev-vdW-DF2 was 29% off, and misses). The 20 prefactors of desorption were 1.5 decades off, mostly too high, which only just passes, but is no better than guessing one value for all. The 16 free-energy barriers to a first reaction on metals were 26% off, mostly too low, which misses (rev-vdW-DF2 was 26% off, mostly too low, and misses). The 14 free-energy barriers to a layer's decomposition on metals were 51% off, mostly too high, which misses, and is no better than guessing one value for all (rev-vdW-DF2 was 50% off, and misses). The worst was four times too high, in a perfect layer that left its fragments no free site, and 3 more layers gave no value. The 10 chances that a precursor reacts at a collision were 4.2 decades off, too high in 8, which misses, and is no better than guessing one value for all (rev-vdW-DF2 was 4.0 decades off, too high in 8, and misses). About half of those references are our estimates from the dose that saturates a face, whereas the calculation is for its best site. The 12 chances that H₂ or CH₄ reacts at a collision with a metal were 1.6 decades off, too high in 12, which passes (rev-vdW-DF2 was 1.0 decades off, too high in 10, and passes). The 43 full layers' densities were 27% off, which misses. On metals the outcome was right for 42 of 43 molecules that react on heating, and 18 of 27 that leave whole, which misses. Another 5 of its slowest cases hadn't ended. No rate was checked for a precursor of Mo, Ru or Hf, on a native oxide, or for any precursor on a layer.", "In r²SCAN+rVV10, 39 bound states moved by 0.02 eV on average (1% of the binding), and by 0.2 eV at most. The tops of 34 fastest reactions moved by 0.11 eV (11% of the barrier): four were lower by 0.1 to 0.5 eV, and three were higher, the worst by 0.8 and 1.2 eV. Once a slower reaction's top fell by 0.5 eV, which made it the fastest. Both searches share their potentials and their rules for sites, so they can miss the same path.", "Outside the rates, energies are electronic ones, extrapolated to no smearing, with no zero-point, thermal or entropy terms and no spin–orbit coupling. They hold for this slab and coverage, and the slab's size wasn't varied for this case.", "The face is one ideal slab, without steps, defects or impurities other than any that its description names, and it carries one such molecule in each cell.", "These are calculated steps on ideal slabs, and no forecast of whether or where a film grows, even where the methods agree. A rule that we built on such steps called 22 of 50 published cases of selective deposition rightly (44%), where always saying “no selectivity” gets 25."], "doubts": ["Some of these results are doubtful; see the notes after them."], "binding": {"value": {"quantity": "adsorption energy, which is negative where it binds. With its sign turned it's the barrier to desorption, if none lies in the way of adsorption", "eV": {"r²SCAN+rVV10": -0.87, "HSE06-D3(BJ)": -0.74, "optB88-vdW": -1.0, "rev-vdW-DF2": -0.75}, "agreement": "The slab's 4 methods with dispersion agree on the sign, and span 0.26 eV, or 30% of r²SCAN+rVV10's value."}, "relaxed_poses_above_the_lowest_in_r²SCAN+rVV10_eV": "0.00, 0.00, 0.03, 0.04, 0.18, 0.19. These are the relaxations' own energies, before any search for a lower magnetic state.", "held_by": "its charge, as an ion, with 1 hydrogen bond between its Cl and the face's H", "shortest_distances_Å": {"its Cl to the face's H": 2.58}, "states": {"the surface alone": {"bonded_neighbours_Å": {"H134": "N133 1.01", "H141": "N139 1.01"}, "bader_charges_e": {"H134": 0.37, "H141": 0.34}, "gap_eV": {"r²SCAN+rVV10": 2.89, "HSE06-D3(BJ)": 3.47}, "band_edges_from_the_vacuum_eV": {"r²SCAN+rVV10": {"highest_filled": -5.23, "lowest_empty": -2.35}, "HSE06-D3(BJ)": {"highest_filled": -5.87, "lowest_empty": -2.41}}, "dipole_e_Å": -0.86}, "the free molecule": {"bonded_neighbours_Å": {"Mo145": "O146 1.65, Cl150 2.29, Cl147 2.29, Cl149 2.29, Cl148 2.29", "Cl147": "Mo145 2.29", "Cl150": "Mo145 2.29"}, "bader_charges_e": {"Mo145": 2.39, "Cl147": -0.44, "Cl150": -0.44}, "homo_lumo_gap_eV": {"r²SCAN+rVV10": 1.66, "HSE06-D3(BJ)": 2.49}}, "the bound molecule": {"bonded_neighbours_Å": {"H134": "N133 1.01", "H141": "N139 1.01", "Mo145": "O146 1.65, Cl150 2.32, Cl148 2.32, Cl147 2.33, Cl149 2.33", "Cl147": "Mo145 2.33", "Cl150": "Mo145 2.32"}, "bader_charges_e": {"H134": 0.4, "H141": 0.35, "Mo145": 2.29, "Cl147": -0.53, "Cl150": -0.52, "sum over the atoms from the gas": -0.47}, "moments_muB": {"cell": 0.0, "Mo145": 0.45, "N133": -0.16}, "gap_eV": {"r²SCAN+rVV10": 0.07, "HSE06-D3(BJ)": 0.2}, "dipole_e_Å": -1.66}}, "vibrations": {"method": "r²SCAN+rVV10, harmonic, with imaginary wavenumbers written as negative", "moving_atoms": "Cl4MoO", "zero_point_energy_less_the_reactants_eV": 0.01, "wavenumbers_per_cm": [1061, 376, 375, 343, 288, 251, 244, 201, 164, 160, 154, 86, 67, 65, 51, 28, 18, 10]}, "positions_Å": "N133 1.73 9.39 16.91; H134 2.06 8.65 17.52; N139 -3.74 6.23 16.91; H141 -3.06 6.73 17.47; Mo145 -0.16 7.23 20.57; O146 -0.15 7.21 22.21; Cl147 1.96 8.02 20.02; Cl148 -0.93 9.34 19.98; Cl149 0.64 5.13 19.94; Cl150 -2.27 6.45 20.02"}, "notes_on_the_binding": ["HSE06-D3(BJ)'s values are less sure, since the program warned of the bound molecule (gap may close)."], "reactions": [{"sort": "exchange of its Cl with the face's N–H", "equation": "N–H* + MoOCl₄ → N–MoOCl₃* + HCl", "reacting_bonds": {"where_the_path's_search_began": "at an NH₂ bonded to one Al, with the proton brought to an NH₂ bonded to one Al", "bonds_to_form": ["Mo145–N113"], "bonds_to_break": ["N113–H114", "Mo145–Cl147"], "pairs_that_the_search_drew_together": ["H114–Cl147", "H114–N142"]}, "outcome": "4 saddles were found on the path. The product has a lower form, which DFT relaxed from another start, and the way to it wasn't calculated.", "doubts": ["Some of these results are doubtful; see the notes after them."], "values": [{"quantity": "barrier, from the bound molecule to the highest saddle", "eV": {"r²SCAN+rVV10": 0.78, "HSE06-D3(BJ)": 0.69, "optB88-vdW": 0.88, "rev-vdW-DF2": 0.78}, "agreement": "The slab's 4 methods with dispersion span 0.19 eV, or 24% of r²SCAN+rVV10's value."}, {"quantity": "energy of the highest saddle, from the reactants apart", "eV": {"r²SCAN+rVV10": -0.09, "HSE06-D3(BJ)": -0.05, "optB88-vdW": -0.12, "rev-vdW-DF2": 0.03}, "agreement": "The slab's 4 methods with dispersion lie on both sides of zero, and span 0.15 eV, about a value near zero."}, {"quantity": "reaction energy with all the products on the surface, from the reactants apart", "eV": {"r²SCAN+rVV10": -1.19, "HSE06-D3(BJ)": -1.63, "optB88-vdW": -1.14, "rev-vdW-DF2": -1.0}, "agreement": "The slab's 4 methods with dispersion agree on the sign, and span 0.63 eV, or 53% of r²SCAN+rVV10's value."}, {"quantity": "reaction energy with the by-product in the gas, from the reactants apart", "eV": {"r²SCAN+rVV10": -0.68, "HSE06-D3(BJ)": -1.06, "optB88-vdW": -0.67, "rev-vdW-DF2": -0.53}, "agreement": "The slab's 4 methods with dispersion agree on the sign, and span 0.53 eV, or 78% of r²SCAN+rVV10's value."}, {"quantity": "the same, with the product in its settled form", "eV": {"r²SCAN+rVV10": -0.97, "HSE06-D3(BJ)": -1.38, "optB88-vdW": -0.95, "rev-vdW-DF2": -0.81}, "agreement": "The slab's 4 methods with dispersion agree on the sign, and span 0.57 eV, or 59% of r²SCAN+rVV10's value."}, {"quantity": "desorption energy of the by-product, which includes the surface's relaxation afterwards, with no barrier searched for", "eV": {"r²SCAN+rVV10": 0.51, "HSE06-D3(BJ)": 0.57, "optB88-vdW": 0.47, "rev-vdW-DF2": 0.47}, "agreement": "The slab's 4 methods with dispersion agree on the sign, and span 0.10 eV, or 20% of r²SCAN+rVV10's value."}], "notes": ["Where two minima follow each other on the path, the saddle between them wasn't located. They can differ in conformation or in bonding."], "states": [{"state": "the path's start", "is": "a minimum", "energy_eV": -0.63, "lengths_Å": {"Mo145–N113": 3.84, "N113–H114": 1.01, "Mo145–Cl147": 2.39, "H114–Cl147": 2.67, "H114–N142": 2.82}, "bonded_neighbours_Å": {"N113": "H114 1.01, H115 1.02, Al87 1.87", "H114": "N113 1.01", "N142": "H144 1.01, H143 1.02, Al96 1.86", "Mo145": "O146 1.67, Cl150 2.29, Cl149 2.30, Cl147 2.39, Cl148 2.43", "Cl147": "Mo145 2.39"}, "bader_charges_e": {"N113": -1.28, "H114": 0.41, "N142": -1.29, "Mo145": 2.2, "Cl147": -0.61, "sum over the atoms from the gas": -0.87}, "moments_muB": {"cell": 0.0, "Mo145": -0.8, "N113": 0.44, "N142": 0.39}, "gap_eV": {"r²SCAN+rVV10": 0.22, "HSE06-D3(BJ)": 1.42}, "dipole_e_Å": -2.33}, {"state": "saddle 1", "is": "a saddle", "energy_eV": -0.15, "lengths_Å": {"Mo145–N113": 2.83, "N113–H114": 1.02, "Mo145–Cl147": 2.39, "H114–Cl147": 2.76, "H114–N142": 2.17}, "angles_deg": {"H114–N113–Mo145": 86, "Cl147–Mo145–N113": 80}, "imaginary_wavenumber_per_cm": 50, "bonded_neighbours_Å": {"N113": "H114 1.02, H115 1.03, Al87 1.95", "H114": "N113 1.02", "N142": "H143 1.01, H144 1.01, Al96 1.84", "Mo145": "O146 1.67, Cl150 2.24, Cl149 2.31, Cl148 2.37, Cl147 2.39", "Cl147": "Mo145 2.39"}, "bader_charges_e": {"N113": -1.49, "H114": 0.37, "N142": -1.49, "Mo145": 2.34, "Cl147": -0.59}, "moments_muB": {"cell": 0.0, "Mo145": 0.32}, "gap_eV": {"r²SCAN+rVV10": 0.1, "HSE06-D3(BJ)": 0.33}, "dipole_e_Å": -1.62}, {"state": "intermediate 1", "is": "a minimum", "energy_eV": -0.21, "lengths_Å": {"Mo145–N113": 2.34, "N113–H114": 1.04, "Mo145–Cl147": 2.43, "H114–Cl147": 2.82, "H114–N142": 1.89}}, {"state": "saddle 2", "is": "a saddle", "energy_eV": -0.09, "lengths_Å": {"Mo145–N113": 2.15, "N113–H114": 1.23, "Mo145–Cl147": 2.46, "H114–Cl147": 2.88, "H114–N142": 1.38}, "angles_deg": {"H114–N113–Mo145": 100, "Cl147–Mo145–N113": 89}, "imaginary_wavenumber_per_cm": 849, "bonded_neighbours_Å": {"N113": "H115 1.06, H114 1.23, Al87 2.09, Mo145 2.15", "H114": "N113 1.23", "N142": "H144 1.02, H143 1.02, Al96 1.86", "Mo145": "O146 1.68, N113 2.15, Cl150 2.31, Cl149 2.31, Cl147 2.46, Cl148 2.48", "Cl147": "Mo145 2.46"}, "bader_charges_e": {"N113": -1.53, "H114": 0.47, "N142": -1.46, "Mo145": 2.43, "Cl147": -0.62}, "gap_eV": {"r²SCAN+rVV10": 1.08, "HSE06-D3(BJ)": 1.83}, "dipole_e_Å": -2.1}, {"state": "intermediate 2", "is": "a minimum", "energy_eV": -0.43, "lengths_Å": {"Mo145–N113": 2.02, "N113–H114": 1.85, "Mo145–Cl147": 2.49, "H114–Cl147": 2.73, "H114–N142": 1.04}}, {"state": "saddle 3", "is": "a saddle", "energy_eV": -0.37, "lengths_Å": {"Mo145–N113": 1.96, "N113–H114": 1.86, "Mo145–Cl147": 2.51, "H114–Cl147": 2.66, "H114–N142": 1.04}, "angles_deg": {"H114–N113–Mo145": 94, "Cl147–Mo145–N113": 93}, "imaginary_wavenumber_per_cm": 832, "bonded_neighbours_Å": {"N113": "H115 1.24, Mo145 1.96, Al87 2.01", "H114": "N142 1.04", "N142": "H143 1.03, H144 1.03, H114 1.04, Al96 1.90", "Mo145": "O146 1.69, N113 1.96, Cl149 2.32, Cl150 2.35, Cl147 2.51, Cl148 2.64", "Cl147": "Mo145 2.51"}, "bader_charges_e": {"N113": -1.56, "H114": 0.45, "N142": -1.43, "Mo145": 2.41, "Cl147": -0.65}, "gap_eV": {"r²SCAN+rVV10": 1.93, "HSE06-D3(BJ)": 2.73}, "dipole_e_Å": -2.54, "other_bonds_since_the_reactants": "N113–H115 parted"}, {"state": "intermediate 3", "is": "a minimum", "energy_eV": -0.71, "lengths_Å": {"Mo145–N113": 1.88, "N113–H114": 1.84, "Mo145–Cl147": 2.53, "H114–Cl147": 2.62, "H114–N142": 1.04}, "other_bonds_since_the_reactants": "H115–N116 formed, and N113–H115 and Mo145–Cl148 parted"}, {"state": "intermediate 4", "is": "a minimum", "energy_eV": -0.73, "lengths_Å": {"Mo145–N113": 1.86, "N113–H114": 2.74, "Mo145–Cl147": 2.61, "H114–Cl147": 2.08, "H114–N142": 1.04}, "bonded_neighbours_Å": {"N113": "Mo145 1.86, Al87 1.93", "H114": "N142 1.04", "N142": "H143 1.03, H114 1.04, H144 1.04, Al96 1.90", "Mo145": "O146 1.70, N113 1.86, Cl149 2.34, Cl150 2.39, Cl147 2.61, Cl148 2.71", "Cl147": "Mo145 2.61"}, "bader_charges_e": {"N113": -1.53, "H114": 0.45, "N142": -1.44, "Mo145": 2.39, "Cl147": -0.66}, "gap_eV": {"r²SCAN+rVV10": 1.63, "HSE06-D3(BJ)": 2.06}, "dipole_e_Å": -2.82, "other_bonds_since_the_reactants": "H115–N116 formed, and N113–H115 parted"}, {"state": "saddle 4", "is": "a saddle", "energy_eV": -0.44, "lengths_Å": {"Mo145–N113": 1.82, "N113–H114": 3.13, "Mo145–Cl147": 3.88, "H114–Cl147": 1.93, "H114–N142": 1.07}, "angles_deg": {"H114–N113–Mo145": 89, "Cl147–Mo145–N113": 86}, "imaginary_wavenumber_per_cm": 30, "bonded_neighbours_Å": {"N113": "Mo145 1.82, Al87 1.97", "H114": "N142 1.07", "N142": "H143 1.02, H144 1.03, H114 1.07, Al96 1.90", "Mo145": "O146 1.69, N113 1.82, Cl150 2.32, Cl149 2.36, Cl148 2.53", "Cl147": "none"}, "bader_charges_e": {"N113": -1.5, "H114": 0.47, "N142": -1.44, "Mo145": 2.36, "Cl147": -0.72}, "gap_eV": {"r²SCAN+rVV10": 1.53, "HSE06-D3(BJ)": 1.97}, "dipole_e_Å": -2.65, "other_bonds_since_the_reactants": "H115–N116 formed, and N113–H115 parted"}, {"state": "the path's end", "is": "a minimum", "energy_eV": -1.19, "lengths_Å": {"Mo145–N113": 1.77, "N113–H114": 3.68, "Mo145–Cl147": 4.93, "H114–Cl147": 3.46, "H114–N142": 1.08}, "bonded_neighbours_Å": {"N113": "Mo145 1.77, Al87 1.94", "H114": "N142 1.08", "N142": "H143 1.02, H144 1.02, H114 1.08, Al96 1.91", "Mo145": "O146 1.70, N113 1.77, Cl149 2.32, Cl150 2.39, Cl148 2.50", "Cl147": "none"}, "bader_charges_e": {"N113": -1.43, "H114": 0.49, "N142": -1.46, "Mo145": 2.33, "Cl147": -0.74}, "gap_eV": {"r²SCAN+rVV10": 1.6, "HSE06-D3(BJ)": 2.02}, "dipole_e_Å": -2.6, "other_bonds_since_the_reactants": "H115–N116 formed, and N113–H115 parted"}, {"state": "the surface after the step", "is": "a minimum", "lengths_Å": {"Mo145–N113": 1.77}, "bonded_neighbours_Å": {"N113": "Mo145 1.77, Al87 1.97", "N142": "H143 1.01, H144 1.01, Al96 1.81", "Mo145": "O146 1.71, N113 1.77, Cl149 2.35, Cl150 2.40, Cl148 2.45"}, "bader_charges_e": {"N113": -1.41, "N142": -1.57, "Mo145": 2.34}, "gap_eV": {"r²SCAN+rVV10": 2.43, "HSE06-D3(BJ)": 2.99}, "band_edges_from_the_vacuum_eV": {"r²SCAN+rVV10": {"highest_filled": -7.08, "lowest_empty": -4.65}, "HSE06-D3(BJ)": {"highest_filled": -7.75, "lowest_empty": -4.76}}, "dipole_e_Å": -2.13, "other_bonds_since_the_reactants": "H115–N116 formed, and N113–H115 parted"}, {"state": "the leaving gas", "is": "a molecule of HCl", "lengths_Å": {"H114–Cl147": 1.28}, "bonded_neighbours_Å": {"H114": "Cl147 1.28", "Cl147": "H114 1.28"}, "bader_charges_e": {"H114": 0.29, "Cl147": -0.29}, "homo_lumo_gap_eV": {"r²SCAN+rVV10": 7.77, "HSE06-D3(BJ)": 8.29}}, {"state": "the settled product", "bonded_neighbours_Å": {"N113": "Mo145 1.76, Al87 1.96", "N142": "H144 1.01, H143 1.01, Al96 1.82", "Mo145": "O146 1.71, N113 1.76, Cl148 2.36, Cl150 2.39, Cl149 2.45"}, "bader_charges_e": {"N113": -1.39, "N142": -1.58, "Mo145": 2.34}, "gap_eV": {"r²SCAN+rVV10": 2.56, "HSE06-D3(BJ)": 3.13}, "dipole_e_Å": -2.09}], "vibrations_at_its_top": {"method": "r²SCAN+rVV10, harmonic, with imaginary wavenumbers written as negative", "moving_atoms": "H7Cl4MoN2O", "zero_point_energy_less_the_reactants_eV": -0.1, "wavenumbers_per_cm": [3490, 3422, 3395, 3355, 3265, 2750, 1630, 1581, 1413, 1243, 1187, 1161, 1146, 1064, 989, 983, 913, 821, 756, 715, 640, 569, 540, 453, 405, 369, 339, 297, 285, 270, 262, 248, 212, 208, 206, 168, 162, 141, 112, 93, 88, 67, 45, 44, -852]}, "positions_Å": {"saddle 2": "Al87 1.76 0.01 15.18; Al96 -0.90 1.55 14.98; N113 1.50 0.30 17.24; H114 0.33 0.66 17.08; H115 1.93 1.25 17.11; N142 -0.84 1.35 16.83; H143 -0.69 2.08 17.51; H144 -1.59 0.77 17.20; Mo145 1.67 0.45 19.38; O146 3.01 1.44 19.20; Cl147 -0.62 -0.44 19.56; Cl148 0.38 2.57 19.48; Cl149 2.61 -1.65 19.58; Cl150 1.65 0.50 21.69", "the surface after the step": "Al87 1.79 0.01 15.18; Al96 -0.91 1.57 15.05; N113 1.74 0.10 17.15; N142 -0.98 1.61 16.85; H143 -0.21 1.40 17.47; H144 -1.59 2.23 17.36; Mo145 1.81 0.22 18.91; O146 3.21 1.12 19.25; Cl148 0.59 2.24 19.53; Cl149 2.82 -1.78 19.65; Cl150 -0.17 -0.78 19.82"}, "notes_on_the_results": {"doubts": ["At its path's end the HCl has given its proton to another atom, so its desorption energy includes its forming again.", "By intermediate 3, N113–H115 and Mo145–Cl148 parted too. The energies include that."]}}, {"sort": "addition of the face's N–H to its oxo ligand", "equation": "N–H* + MoOCl₄ → N–MoCl₄(OH)*", "reacting_bonds": {"where_the_path's_search_began": "at an NH₂ bonded to one Al, with the proton of a neighbour, an NH₂ bonded to one Al", "bonds_to_form": ["H120–O146", "Mo145–N116"], "bonds_to_break": ["N119–H120"], "pairs_that_the_search_drew_together": ["H118–N119"], "bonds_free_to_break_or_stay": ["N116–H118"]}, "outcome": "Two saddles were found on the path. At the path's start a proton had already moved. Driven back in DFT, that crossed a saddle at about +0.22 eV in r²SCAN+rVV10, which isn't clearly above the rest of the path. The product has a lower form, which a learned potential found and DFT relaxed, and the way to it wasn't calculated. The reaction energy is that form's.", "doubts": ["Some of these results are doubtful; see the notes after them."], "values": [{"quantity": "barrier, from the bound molecule to the highest saddle", "eV": {"r²SCAN+rVV10": 1.16, "HSE06-D3(BJ)": 0.81, "optB88-vdW": 1.27, "rev-vdW-DF2": 1.2}, "agreement": "The slab's 4 methods with dispersion span 0.46 eV, or 40% of r²SCAN+rVV10's value."}, {"quantity": "energy of the highest saddle, from the reactants apart", "eV": {"r²SCAN+rVV10": 0.29, "HSE06-D3(BJ)": 0.07, "optB88-vdW": 0.28, "rev-vdW-DF2": 0.45}, "agreement": "The slab's 4 methods with dispersion agree on the sign, and span 0.38 eV, or 131% of r²SCAN+rVV10's value."}, {"quantity": "reaction energy with all the products on the surface, from the reactants apart", "eV": {"r²SCAN+rVV10": -0.75, "HSE06-D3(BJ)": -1.0, "optB88-vdW": -0.71, "rev-vdW-DF2": -0.54}, "agreement": "The slab's 4 methods with dispersion agree on the sign, and span 0.46 eV, or 61% of r²SCAN+rVV10's value."}], "notes": ["Where two minima follow each other on the path, the saddle between them wasn't located. They can differ in conformation or in bonding."], "states": [{"state": "saddle 2", "is": "a saddle", "energy_eV": 0.29, "lengths_Å": {"H120–O146": 0.96, "Mo145–N116": 1.82, "N119–H120": 2.47, "H118–N119": 1.01, "N116–H118": 2.65}, "angles_deg": {"N119–H120–O146": 98, "H118–N116–Mo145": 86}, "imaginary_wavenumber_per_cm": 511, "bonded_neighbours_Å": {"N116": "Mo145 1.82, Al88 2.10", "H118": "N119 1.01", "N119": "H118 1.01, H121 1.02, Al89 1.83", "H120": "O146 0.96", "Mo145": "N116 1.82, O146 1.86, Cl148 2.34, Cl150 2.39, Cl147 2.43, Cl149 2.46", "O146": "H120 0.96, Mo145 1.86"}, "bader_charges_e": {"N116": -1.37, "H118": 0.39, "N119": -1.58, "H120": 0.62, "Mo145": 2.4, "O146": -1.06, "sum over the atoms from the gas": -0.89}, "gap_eV": {"r²SCAN+rVV10": 1.09, "HSE06-D3(BJ)": 1.97}, "dipole_e_Å": -2.55, "other_bonds_since_the_reactants": "N113–H117 formed, and N116–H117 parted"}, {"state": "the settled product", "bonded_neighbours_Å": {"N116": "Mo145 1.78, Al88 2.07", "H118": "N119 1.01", "N119": "H118 1.01, H121 1.01, Al89 1.83", "H120": "O146 0.98", "Mo145": "N116 1.78, O146 1.91, Cl148 2.34, Cl150 2.36, Cl149 2.44, Cl147 2.51", "O146": "H120 0.98, Mo145 1.91"}, "bader_charges_e": {"N116": -1.31, "H118": 0.4, "N119": -1.54, "H120": 0.62, "Mo145": 2.37, "O146": -1.09}, "gap_eV": {"r²SCAN+rVV10": 1.22, "HSE06-D3(BJ)": 2.15}, "dipole_e_Å": -2.5}], "notes_on_the_results": {"doubts": ["By intermediate 1, N116–H117 parted too. The energies include that."]}}], "rates": {"about": "Rates are by transition-state theory, from each named method's energies on r²SCAN+rVV10's structures, with a value for each temperature. The spread is the range of the methods' logarithms. rev-vdW-DF2 and optB88-vdW are close kin, so their agreement shows little. Gases are ideal, with their translation, rigid rotation, symmetry number and spin. Calculated vibrations are r²SCAN+rVV10's harmonic ones, of the whole molecule and of the surface's light atoms that it engages. A small imaginary one counts as real, and any under 50 cm⁻¹ is raised to that. Estimated vibrations come from a rule of ours, which turns a gas's rigid motions into soft vibrations and is fitted to calculated ones, so their prefactors are only typical ones. On 919 calculated states, most of them outside that fit, it misses the free energy's thermal part by 12% on average (about 13-fold in a rate at 280 °C), and by far more with bulky ligands, so it's shifted to match a like calculated state where there is one. Every site is taken to cover 0.2 nm², to match the calculated one, to ignore its neighbours and to trap each molecule that strikes it while it's empty. Desorption follows from that by detailed balance. “At once” marks a constant over kT/h, about 10¹³ s⁻¹, where this theory fails and no spread is given. A reaction's rate is how fast an unreacted site is converted for good, if that were its only reaction. A product can fall back until its by-product leaves, or until a further step uses it up, which is assumed to take a second. Only the time that a site spends unreacted is counted, so a rate can exceed that step's. The rate includes the wait for a molecule, so it can't exceed the collisions, and methods that all reach that limit may still differ on the barrier. Tunnelling, other conformers and a weakly bound molecule's free gliding are left out, so the spread isn't the whole error. These are single steps on an ideal face, and not rates of growth.", "celsius": [150, 250, 350, 450], "gas_pressure_Pa": 10, "log10_collisions_with_a_site_per_second": [4.2, 4.2, 4.1, 4.1], "the_whole_molecule": {"vibrations": "calculated", "entropy_of_adsorption_J_per_mol_K_at_250_C_and_1_bar": -167, "desorption": {"log10_prefactor_per_second_at_250_C": 16.6, "arrhenius_activation_energy_eV_at_250_C": {"r²SCAN+rVV10": 0.76, "rev-vdW-DF2": 0.64, "optB88-vdW": 0.88, "HSE06-D3(BJ)": 0.63}, "log10_rate_constant_per_second": {"r²SCAN+rVV10": [7.6, 9.3, 10.5, 11.3], "rev-vdW-DF2": [9.0, 10.5, 11.4, 12.1], "optB88-vdW": [6.1, 8.1, 9.5, 10.4], "HSE06-D3(BJ)": [9.1, 10.6, 11.5, 12.2], "spread": [3.0, 2.5, 2.0, 1.8]}}, "log10_share_of_sites_taken_if_it_did_not_react": {"r²SCAN+rVV10": [-3.4, -5.2, -6.4, -7.2], "rev-vdW-DF2": [-4.8, -6.3, -7.3, -8.0], "optB88-vdW": [-1.9, -4.0, -5.4, -6.3], "HSE06-D3(BJ)": [-4.9, -6.4, -7.4, -8.1], "spread": [3.0, 2.4, 2.0, 1.8]}}, "reactions": [{"equation": "N–H* + MoOCl₄ → N–MoOCl₃* + HCl", "vibrations": "calculated", "over_its_transition_state_from_the_bound_molecule": {"log10_prefactor_per_second_at_250_C": 11.6, "arrhenius_activation_energy_eV_at_250_C": {"r²SCAN+rVV10": 0.66, "rev-vdW-DF2": 0.66, "optB88-vdW": 0.75, "HSE06-D3(BJ)": 0.57}, "log10_rate_constant_per_second": {"r²SCAN+rVV10": [3.7, 5.2, 6.3, 7.0], "rev-vdW-DF2": [3.8, 5.3, 6.3, 7.0], "optB88-vdW": [2.6, 4.3, 5.5, 6.3], "HSE06-D3(BJ)": [4.8, 6.1, 7.0, 7.6], "spread": [2.2, 1.8, 1.5, 1.3]}}, "log10_reverse_rate_constant_per_second": {"r²SCAN+rVV10": [1.3, 3.6, 5.2, 6.4], "rev-vdW-DF2": [2.2, 4.3, 5.8, 6.9], "optB88-vdW": [2.2, 4.4, 5.8, 6.9], "HSE06-D3(BJ)": [-4.4, -1.0, 1.3, 3.0], "spread": [6.6, 5.4, 4.5, 3.9]}, "desorption_of_its_by_product": {"log10_prefactor_per_second_at_250_C": 16.4, "arrhenius_activation_energy_eV_at_250_C": {"r²SCAN+rVV10": 0.4, "HSE06-D3(BJ)": 0.45}, "log10_rate_constant_per_second": {"r²SCAN+rVV10": [11.7, 12.6, "at once", "at once"], "rev-vdW-DF2": [12.2, "at once", "at once", "at once"], "optB88-vdW": [12.2, "at once", "at once", "at once"], "HSE06-D3(BJ)": [11.1, 12.1, 12.8, "at once"], "spread": [1.1, null, null, null]}}, "log10_chance_that_a_colliding_molecule_reacts_before_it_leaves": {"r²SCAN+rVV10": [-3.8, -4.1, -4.2, -4.3], "rev-vdW-DF2": [-5.2, -5.2, -5.2, -5.1], "optB88-vdW": [-3.5, -3.8, -4.0, -4.1], "HSE06-D3(BJ)": [-4.3, -4.5, -4.6, -4.6], "spread": [1.7, 1.4, 1.2, 1.0]}, "log10_rate_per_site_per_second_if_it_were_the_only_reaction": {"r²SCAN+rVV10": [0.4, 0.1, -0.1, -0.2], "rev-vdW-DF2": [-1.0, -1.0, -1.0, -1.0], "optB88-vdW": [0.7, 0.3, 0.1, 0.0], "HSE06-D3(BJ)": [-0.1, -0.3, -0.4, -0.5], "spread": [1.7, 1.3, 1.1, 1.0]}}, {"equation": "N–H* + MoOCl₄ → N–MoCl₄(OH)*", "note": "By r²SCAN+rVV10 at 250 °C its product mostly falls back, so its rate rests on the assumed further step, and would be higher if that is quicker.", "vibrations": "calculated and estimated", "over_its_transition_state_from_the_bound_molecule": {"log10_prefactor_per_second_at_250_C": 11.6, "log10_rate_constant_per_second": {"r²SCAN+rVV10": [-1.5, 1.0, 2.7, 3.9], "rev-vdW-DF2": [-1.9, 0.7, 2.4, 3.7], "optB88-vdW": [-2.7, 0.0, 1.9, 3.2], "HSE06-D3(BJ)": [2.8, 4.5, 5.6, 6.4], "spread": [5.5, 4.5, 3.7, 3.2]}}, "log10_rate_per_site_per_second_if_it_were_the_only_reaction": {"r²SCAN+rVV10": [-5.2, -6.8, -8.0, -8.8], "rev-vdW-DF2": [-7.6, -8.8, -9.7, -10.3], "optB88-vdW": [-5.5, -7.1, -8.3, -9.1], "HSE06-D3(BJ)": [-2.3, -4.3, -5.9, -7.0], "spread": [5.3, 4.5, 3.8, 3.3]}}]}, "notes_on_the_results": {"doubts": ["The slab is undoped, so the field of the crystal's spontaneous polarisation isn't screened by carriers. Its lowest empty level lies at its back, which narrows its gap and can take an adsorbate's electron.", "In r²SCAN+rVV10 both the bound molecule and the face have gained spin, so an electron has probably moved between them, and the binding includes that.", "The bound molecule is an ion, with a Bader charge of -0.5 e and no bond to the face."]}, "run_times": ["placing of the adsorbate's starts, by geometry alone: 3 s on 4 vCPUs (Intel Xeon).", "relaxations with a learned potential, and not DFT, 2 runs (150 atoms): 1 to 20 s each on one shared H100.", "anneals by molecular dynamics, and relaxations with a learned potential, and not DFT, 3 runs (148 to 150 atoms): 41 to 67 s each on one shared H100.", "search for poses with the learned potential PET-MAD-S 1.6.0 and D3 (150 atoms): 1,219 s on 16 vCPUs (AMD EPYC).", "r²SCAN+rVV10 relaxation, with the learned potential PET-MAD choosing the steps, 14 runs (144 to 150 atoms): 23 to 642 s each on 16 vCPUs (AMD EPYC, Intel Xeon).", "r²SCAN+rVV10 single point, with a search for lower electronic states, 33 runs (144 to 150 atoms): 38 to 720 s each on 16 vCPUs (AMD EPYC, Intel Xeon).", "r²SCAN+rVV10 relaxation of a molecule in the DFT code, with the learned potential PET-MAD choosing the steps, 2 runs (2 to 6 atoms): 19 to 25 s each on 8 vCPUs (AMD EPYC, Intel Xeon).", "r²SCAN+rVV10 single point of a molecule in the DFT code, with a search for lower electronic states, 2 runs (2 to 6 atoms): 23 to 24 s each on 8 vCPUs (AMD EPYC, Intel Xeon).", "search for the step's paths with the learned potential PET-MAD and D3(BJ), 2 runs (150 atoms): 3,349 to 5,226 s each on 32 vCPUs (AMD EPYC, Intel Xeon).", "first guesses at the step's saddles with the learned potential PET-MAD and D3(BJ), 2 runs (150 atoms): 459 to 467 s each on 16 vCPUs (AMD EPYC).", "searches for saddles and their ends with a learned potential, and not DFT, 6 runs (150 atoms): 25 to 496 s each on one shared H100.", "turning groups about their bonds, with no energies, 2 runs: 2 to 3 s each on 4 vCPUs (AMD EPYC).", "checks of the proposed structures with the learned potential PET-MAD and D3(BJ), 2 runs (150 atoms): 387 to 780 s each on 8 vCPUs (Intel Xeon).", "r²SCAN+rVV10 search for saddles and their ends in the DFT code, with the learned potential PET-MAD choosing the steps, 3 runs (150 atoms): 2,147 to 7,431 s each on 32 vCPUs (AMD EPYC).", "rev-vdW-DF2 single point of a molecule in the DFT code, with a search for lower electronic states, 2 runs (2 to 6 atoms): 24 to 56 s each on 8 vCPUs (Intel Xeon).", "optB88-vdW single point of a molecule in the DFT code, with a search for lower electronic states, 2 runs (2 to 6 atoms): 19 to 26 s each on 8 vCPUs (AMD EPYC, Intel Xeon).", "HSE06-D3(BJ) single point of a molecule in the DFT code, with a search for lower electronic states, 2 runs (2 to 6 atoms): 22 to 29 s each on 8 vCPUs (AMD EPYC, Intel Xeon).", "rev-vdW-DF2 single point, with a search for lower electronic states, 4 runs (144 to 150 atoms): 27 to 160 s each on 16 vCPUs (AMD EPYC, Intel Xeon).", "optB88-vdW single point, with a search for lower electronic states, 4 runs (144 to 150 atoms): 32 to 77 s each on 16 vCPUs (AMD EPYC).", "HSE06-D3(BJ) single point, with a search for lower electronic states (144 atoms): 16 s on one H200.", "rev-vdW-DF2 single points on 8 structures in the DFT code, with a search for lower electronic states (150 atoms): 533 s on 16 vCPUs (Intel Xeon).", "optB88-vdW single points on 8 structures in the DFT code, with a search for lower electronic states (150 atoms): 1,037 s on 16 vCPUs (Intel Xeon).", "HSE06-D3(BJ) single points on 8 structures in the DFT code, with a search for lower electronic states (150 atoms): 4,588 s on 16 vCPUs (Intel Xeon).", "HSE06-D3(BJ) single point, with a search for lower electronic states, 3 runs (148 to 150 atoms): 298 to 559 s each on 16 vCPUs (AMD EPYC, Intel Xeon).", "ωB97M-V single point, with a search for lower electronic states, 2 runs (148 to 150 atoms): 569 to 1,531 s each on 16 vCPUs (AMD EPYC, Intel Xeon).", "rev-vdW-DF2 single points on 4 structures in the DFT code, with a search for lower electronic states (150 atoms): 264 s on 16 vCPUs (AMD EPYC).", "optB88-vdW single points on 4 structures in the DFT code, with a search for lower electronic states (150 atoms): 374 s on 16 vCPUs (Intel Xeon).", "HSE06-D3(BJ) single points on 4 structures in the DFT code, with a search for lower electronic states (150 atoms): 553 s on 16 vCPUs (AMD EPYC).", "r²SCAN+rVV10 force constants by finite differences in the DFT code, 13 runs (144 to 150 atoms): 184 to 1,537 s each on 16 vCPUs (AMD EPYC, Intel Xeon).", "r²SCAN+rVV10 force constants by finite differences in the DFT code, 2 runs (2 to 6 atoms): 50 to 155 s each on 8 vCPUs (AMD EPYC, Intel Xeon).", "r²SCAN+rVV10 search for saddles and their ends in the DFT code, with the learned potential PET-MAD choosing the steps, 2 runs (150 atoms): 697 to 923 s each on 16 vCPUs (AMD EPYC)."]}